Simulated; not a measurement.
{"formula": "BaFe2F8", "space_group": "C2", "property": "infrared spectrum", "method": {"name": "r²SCAN+U (U = 2.5 eV on Fe), from the harmonic vibrations at Γ and the Born charges, with those charges from Berry phases, and with the electronic permittivity in HSE06", "program": "dft", "known_error": "In our tests of r²SCAN on 200 measured infrared and Raman lines of 41 crystals, half of the frequencies were within 1.6% and nine in ten within 7%, soft ones worst, but no intensity was compared with a measurement; none of those tests was on a magnet."}, "notes": ["In our tests HSE06's electronic permittivity was 5% below the measured one in MnO, and 7 to 25% below PBEsol+U's in four oxides.", "By symmetry, the optical modes are 15A + 15B, seen in both Raman and infrared spectra.", "Only a few kinds of bond are examined in naming a mode's motion, so it may also stretch others.", "The lines are at their harmonic, transverse frequencies. Stability away from Γ wasn't calculated. Intensities are areas, averaged over directions and for a mole of the formula as it's written. A relative one has the largest as 100. Brackets give the direction of the field that is absorbed. Only the main shares of the kinetic energy are given.", "The remaining notes are on the crystal's structure and ground state.", "In our tests on five chlorides and bromides, the gap in r²SCAN with a U was up to 1.5 eV too narrow. We have tested no fluoride, whose gap may be several eV too narrow.", "r²SCAN+U can choose the wrong magnetic order, or give one to a crystal that really has none."], "caution": "Some of these results are doubtful; see the notes after them.", "values": {"infrared_active_lines": 30, "strongest_line_cm-1": 497, "its_intensity_km_per_mol": 747, "total_intensity_km_per_mol": 3686, "highest_polar_longitudinal_frequency_cm-1": 612, "lines": [{"frequency_cm-1": 77, "symmetry": "A (∥ b)", "relative_intensity": 1, "raman_active": true, "kinetic_energy": "F 83%"}, {"frequency_cm-1": 91, "symmetry": "B (⊥ b)", "relative_intensity": 6, "raman_active": true, "kinetic_energy": "Ba 59%, F 25%, Fe 16%"}, {"frequency_cm-1": 96, "symmetry": "A (∥ b)", "relative_intensity": 5, "raman_active": true, "kinetic_energy": "Ba 47%, F 40%"}, {"frequency_cm-1": 115, "symmetry": "B (⊥ b)", "relative_intensity": 21, "raman_active": true, "kinetic_energy": "F 52%, Ba 42%"}, {"frequency_cm-1": 129, "symmetry": "B (⊥ b)", "relative_intensity": 6, "raman_active": true, "kinetic_energy": "F 76%, Ba 18%"}, {"frequency_cm-1": 149, "symmetry": "A (∥ b)", "relative_intensity": 4, "raman_active": true, "kinetic_energy": "F 88%"}, {"frequency_cm-1": 157, "symmetry": "B (⊥ b)", "relative_intensity": 10, "raman_active": true, "kinetic_energy": "F 93%"}, {"frequency_cm-1": 170, "symmetry": "A (∥ b)", "relative_intensity": 4, "raman_active": true, "kinetic_energy": "F 88%"}, {"frequency_cm-1": 178, "symmetry": "B (⊥ b)", "relative_intensity": 13, "raman_active": true, "kinetic_energy": "F 91%"}, {"frequency_cm-1": 189, "symmetry": "A (∥ b)", "relative_intensity": 1, "raman_active": true, "kinetic_energy": "F 66%, Fe 34%"}, {"frequency_cm-1": 202, "symmetry": "B (⊥ b)", "relative_intensity": 17, "raman_active": true, "kinetic_energy": "F 65%, Fe 34%"}, {"frequency_cm-1": 202, "symmetry": "A (∥ b)", "relative_intensity": 26, "raman_active": true, "kinetic_energy": "F 84%, Fe 16%"}, {"frequency_cm-1": 217, "symmetry": "A (∥ b)", "relative_intensity": 16, "raman_active": true, "kinetic_energy": "F 78%, Fe 21%"}, {"frequency_cm-1": 241, "symmetry": "B (⊥ b)", "relative_intensity": 3, "raman_active": true, "kinetic_energy": "F 80%, Fe 19%"}, {"frequency_cm-1": 251, "symmetry": "A (∥ b)", "relative_intensity": 0, "raman_active": true, "kinetic_energy": "F 65%, Fe 35%"}, {"frequency_cm-1": 257, "symmetry": "B (⊥ b)", "relative_intensity": 9, "raman_active": true, "kinetic_energy": "F 83%, Fe 16%"}, {"frequency_cm-1": 285, "symmetry": "A (∥ b)", "relative_intensity": 0, "raman_active": true, "kinetic_energy": "F 97%"}, {"frequency_cm-1": 289, "symmetry": "B (⊥ b)", "relative_intensity": 0, "raman_active": true, "kinetic_energy": "F 100%"}, {"frequency_cm-1": 306, "symmetry": "A (∥ b)", "relative_intensity": 1, "raman_active": true, "kinetic_energy": "F 72%, Fe 28%"}, {"frequency_cm-1": 317, "symmetry": "B (⊥ b)", "relative_intensity": 18, "raman_active": true, "kinetic_energy": "F 62%, Fe 38%"}, {"frequency_cm-1": 329, "symmetry": "A (∥ b)", "relative_intensity": 3, "raman_active": true, "kinetic_energy": "F 66%, Fe 34%"}, {"frequency_cm-1": 344, "symmetry": "B (⊥ b)", "relative_intensity": 2, "raman_active": true, "kinetic_energy": "F 84%, Fe 15%"}, {"frequency_cm-1": 410, "symmetry": "A (∥ b)", "relative_intensity": 4, "raman_active": true, "kinetic_energy": "F 99%", "motion": "stretches Fe–F"}, {"frequency_cm-1": 430, "symmetry": "B (⊥ b)", "relative_intensity": 28, "raman_active": true, "kinetic_energy": "F 76%, Fe 24%", "motion": "stretches Fe–F"}, {"frequency_cm-1": 448, "symmetry": "A (∥ b)", "relative_intensity": 31, "raman_active": true, "kinetic_energy": "F 82%, Fe 18%", "motion": "stretches Fe–F"}, {"frequency_cm-1": 462, "symmetry": "B (⊥ b)", "relative_intensity": 88, "raman_active": true, "kinetic_energy": "F 74%, Fe 26%", "motion": "stretches Fe–F"}, {"frequency_cm-1": 483, "symmetry": "A (∥ b)", "relative_intensity": 70, "raman_active": true, "kinetic_energy": "F 74%, Fe 26%", "motion": "stretches Fe–F"}, {"frequency_cm-1": 497, "symmetry": "B (⊥ b)", "relative_intensity": 100, "raman_active": true, "kinetic_energy": "F 65%, Fe 35%", "motion": "stretches Fe–F"}, {"frequency_cm-1": 568, "symmetry": "A (∥ b)", "relative_intensity": 2, "raman_active": true, "kinetic_energy": "F 80%, Fe 20%", "motion": "stretches Fe–F"}, {"frequency_cm-1": 580, "symmetry": "B (⊥ b)", "relative_intensity": 3, "raman_active": true, "kinetic_energy": "F 99%", "motion": "stretches Fe–F"}]}, "structure": {"cell": {"a": 13.879, "b": 4.686, "c": 4.757, "beta": 98.74}, "sites": [["Ba", "2a", 0, 0, 0], ["Fe", "4c", 0.1948, 0.6517, 0.7176], ["F", "4c", 0.0909, 0.4765, 0.8725], ["F", "4c", 0.099, 0.8903, 0.5159], ["F", "4c", 0.2017, 0.3788, 0.4191], ["F", "4c", 0.2039, 0.933, 0.0372]], "relaxed_in": "r²SCAN+U (U = 2.5 eV on Fe)", "starting_structure": "a guess, made by putting other elements into another crystal's structure, and relaxing or resizing it with learned potentials"}, "ground_state": {"method": "r²SCAN+U", "program": "dft", "energy_above_hull_meV_per_atom": 4, "magnetic_order": "antiferromagnetic"}, "notes_on_the_results": {"notes": ["The second strongest line, at 462 cm⁻¹, is 88% as strong as the strongest, so a small error could make them change places.", "The Born charges, as means over directions and each element's atoms, are 2.79 for Ba, 3.46 for Fe and −1.21 for F. A line's dipole needn't follow from the mean Born charges, since their principal values run from −2.20 to −0.67 for F."]}, "run_times": {"this_property": ["r²SCAN+U finite-difference Γ-point phonons with their ground state (11 atoms, 60 k-points, spin-polarised): 6.0 min on 16 vCPUs (Intel Xeon).", "r²SCAN+U single point with Berry-phase polarisation, 34 runs (11 atoms, 5×5×5 k-mesh, spin-polarised): 7 to 48 s each on 16 vCPUs, summing to 9.3 min.", "HSE06 single point (11 atoms, 15 k-points, spin-polarised): 22 s on 16 vCPUs (Intel Xeon).", "HSE06 DFPT permittivity and Born charges with their ground state (11 atoms, 15 k-points, further k-points of its own for the field's response, spin-polarised): 3.5 min on 16 vCPUs (Intel Xeon).", "Together these used 5.1 vCPU-hours."]}}